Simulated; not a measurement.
{"formula": "VO2", "space_group": "C2/m", "property": "phonon spectrum", "method": {"name": "harmonic phonons by finite displacements in r²SCAN+U", "program": "Our DFT code for the forces and phonopy 4.13 for the interpolation, with our own scripts for the force constants and sums", "known_error": "In our tests of r²SCAN, 11 of 136 crystals with a measured structure had an imaginary mode, and in 7 crystals whose lowest mode was at 20i to 73i cm⁻¹, VASP's lay within 9 cm⁻¹ of it."}, "notes": ["The force constants are from frozen waves at 6 distinct wavevectors, on a superlattice that is at least 11 Å across.", "The LO–TO splitting is from Born charges and ε∞ found by perturbation theory in our DFT code with PBEsol+U, on the crystal as relaxed in PBEsol+U, with a U of 2.4 eV on V, so the longitudinal modes and the highest frequency are less sure than the rest.", "The zone's boundary is listed only where a wave doubles the cell.", "The dispersion's lines are in the reciprocal axes of the conventional cell, and run from Γ up to the wave that doubles the primitive cell. A point with * is interpolated, which is least sure for the lowest branches, and can make a real mode imaginary. At ζ = 0 the longitudinal modes have their shift for that direction.", "A negative frequency is an imaginary one.", "Wavevectors q are in the reciprocal axes of the conventional cell.", "The remaining notes are on the crystal's structure and ground state.", "A crystal with this formula and space group has been made, but this one began from another, predicted structure, and needn't have the same arrangement of atoms.", "r²SCAN+U can choose the wrong magnetic order, or give one to a crystal that really has none.", "A U can give moments to a compound with one d electron that really has none, as it does the metal SrVO₃, and VO₂, whose ions really pair."], "caution": "Some of these results are doubtful; see the notes after them.", "values": {"has_imaginary_modes": true, "most_imaginary_frequency_cm-1": -562, "most_imaginary_at": "q = (1, 0, 0)", "highest_frequency_cm-1": 869, "optical_frequencies_at_gamma_cm-1": [-102, 91, 91, 124, 157, 166, 171, 200, 226, 231, 233, 246, 250, 252, 294, 297, 299, 306, 317, 320, 334, 348, 350, 353, 356, 390, 393, 395, 396, 396, 444, 468, 469, 482, 506, 516, 545, 547, 557, 563, 565, 580, 582, 588, 609, 623, 745, 754, 755, 773, 834], "frequencies_at_zone_boundary_cm-1": {"q = (1, 0, 0)": [-562, -8, 79, 99, 126, 135, 149, 178, 191, 209, 222, 228, 229, 237, 243, 244, 245, 254, 284, 286, 286, 306, 312, 318, 326, 341, 345, 378, 391, 405, 405, 421, 424, 448, 459, 481, 509, 519, 526, 548, 558, 559, 574, 583, 594, 618, 643, 651, 651, 738, 748, 754, 805, 865], "q = (1, 0, 1/2)": [-561, 35, 99, 129, 146, 156, 168, 172, 184, 198, 208, 210, 220, 229, 237, 256, 256, 262, 274, 284, 287, 300, 310, 327, 327, 339, 358, 378, 382, 382, 400, 405, 426, 436, 445, 486, 497, 506, 538, 544, 548, 553, 577, 580, 617, 629, 651, 669, 679, 716, 720, 773, 777, 869], "q = (1/2, 1/2, 1/2)": [-327, 38, 86, 95, 110, 158, 164, 180, 186, 190, 203, 228, 233, 235, 245, 256, 265, 267, 273, 282, 295, 309, 310, 322, 325, 336, 341, 368, 381, 384, 389, 402, 422, 437, 465, 491, 496, 506, 523, 541, 549, 555, 565, 571, 592, 600, 631, 667, 668, 737, 737, 780, 794, 846], "q = (1/2, 1/2, 0)": [-284, 63, 88, 90, 113, 142, 157, 166, 177, 204, 211, 215, 221, 222, 234, 238, 262, 268, 276, 298, 306, 312, 316, 328, 334, 342, 351, 360, 388, 393, 408, 422, 424, 458, 476, 496, 510, 515, 534, 541, 544, 565, 574, 575, 582, 583, 613, 621, 677, 734, 750, 792, 794, 849], "q = (0, 0, 1/2)": [-181, 67, 79, 95, 114, 151, 152, 169, 186, 189, 193, 228, 230, 231, 239, 255, 264, 277, 286, 296, 296, 308, 316, 319, 335, 342, 363, 367, 375, 382, 398, 414, 418, 422, 435, 472, 495, 522, 527, 542, 551, 556, 560, 562, 570, 589, 604, 652, 692, 740, 753, 758, 807, 834]}, "dispersion_cm-1": {"(ζ, 0, 0)": {"ζ = 0": [-102, 0, 0, 0, 91, 97, 124, 157, 166, 179, 212, 226, 231, 233, 250, 252, 286, 297, 299, 306, 317, 319, 334, 348, 350, 352, 356, 390, 393, 395, 395, 396, 410, 444, 468, 469, 483, 516, 545, 546, 547, 558, 563, 565, 582, 588, 592, 623, 688, 745, 754, 755, 804, 834], "ζ = 1/2*": [-390, 61, 70, 117, 123, 132, 147, 153, 178, 183, 191, 224, 233, 233, 240, 252, 274, 281, 284, 292, 293, 304, 314, 328, 334, 358, 359, 368, 380, 387, 405, 410, 419, 441, 448, 489, 508, 522, 538, 541, 553, 561, 573, 573, 592, 603, 622, 629, 681, 734, 744, 760, 799, 857], "ζ = 1": [-562, -8, 79, 99, 126, 135, 149, 178, 191, 209, 222, 228, 229, 237, 243, 244, 245, 254, 284, 286, 286, 306, 312, 318, 326, 341, 345, 378, 391, 405, 405, 421, 424, 448, 459, 481, 509, 519, 526, 548, 558, 559, 574, 583, 594, 618, 643, 651, 651, 738, 748, 754, 805, 865]}, "(0, ζ, 0)": {"ζ = 0": [-102, 0, 0, 0, 91, 115, 144, 166, 171, 195, 200, 226, 231, 246, 249, 250, 252, 294, 297, 306, 317, 320, 326, 335, 350, 353, 356, 366, 390, 395, 396, 396, 398, 444, 468, 482, 506, 516, 545, 546, 557, 563, 565, 580, 582, 583, 588, 609, 649, 754, 755, 773, 817, 834], "ζ = 1/2*": [-324, 57, 92, 130, 137, 151, 153, 166, 172, 191, 203, 209, 229, 233, 243, 247, 259, 267, 276, 279, 301, 302, 317, 319, 334, 342, 358, 380, 389, 391, 402, 404, 440, 451, 460, 487, 497, 505, 547, 547, 556, 559, 574, 576, 588, 598, 615, 638, 659, 744, 748, 794, 796, 850], "ζ = 1": [-562, -8, 79, 99, 126, 135, 149, 178, 191, 209, 222, 228, 229, 237, 243, 244, 245, 254, 284, 286, 286, 306, 312, 318, 326, 341, 345, 378, 391, 405, 405, 421, 424, 448, 459, 481, 509, 519, 526, 548, 558, 559, 574, 583, 594, 618, 643, 651, 651, 738, 748, 754, 805, 865]}, "(0, 0, ζ)": {"ζ = 0": [-102, 0, 0, 0, 91, 94, 124, 157, 166, 175, 208, 226, 231, 233, 247, 250, 255, 297, 299, 300, 306, 317, 324, 334, 348, 350, 356, 368, 390, 393, 395, 396, 417, 444, 468, 469, 485, 515, 516, 545, 547, 563, 565, 578, 582, 588, 593, 623, 683, 745, 754, 755, 802, 834], "ζ = 1/4*": [-143, 54, 57, 89, 96, 102, 148, 170, 171, 176, 211, 215, 219, 238, 240, 257, 262, 284, 291, 300, 309, 317, 320, 323, 339, 344, 360, 368, 380, 385, 392, 412, 415, 434, 453, 473, 490, 520, 520, 544, 544, 560, 566, 569, 576, 586, 599, 640, 687, 742, 753, 758, 804, 834], "ζ = 1/2": [-181, 67, 79, 95, 114, 151, 152, 169, 186, 189, 193, 228, 230, 231, 239, 255, 264, 277, 286, 296, 296, 308, 316, 319, 335, 342, 363, 367, 375, 382, 398, 414, 418, 422, 435, 472, 495, 522, 527, 542, 551, 556, 560, 562, 570, 589, 604, 652, 692, 740, 753, 758, 807, 834]}}, "density_of_states": {"bin_width_cm-1": 50, "percent_of_modes": [0, 3, 6, 8, 9, 10, 10, 8, 6, 5, 7, 9, 4, 3, 3, 4, 1, 1], "percent_imaginary": 1.9}, "mean_frequency_cm-1": null, "zero_point_energy_meV_per_atom": null, "vibrational_entropy_J_per_K_mol_atoms": null, "isochoric_heat_capacity_J_per_K_mol_atoms": null}, "measured": ["Measured on VO2 (low-temperature phase, P21/c): highest zone-centre phonon 710 cm⁻¹ (infrared-active, E perpendicular to a_m, infrared spectroscopy)."], "structure": {"cell": {"a": 8.987, "b": 8.183, "c": 5.556, "beta": 93.97}, "sites": [["V", "2a", 0, 0, 0], ["V", "2d", 0, 0.5, 0.5], ["V", "8j", 0.2363, 0.1865, 0.2478], ["O", "4i", 0.1134, 0, 0.3063], ["O", "4i", 0.3839, 0, 0.2159], ["O", "8j", 0.1412, 0.1681, 0.9363], ["O", "8j", 0.1409, 0.3299, 0.4118]], "relaxed_in": "r²SCAN+U (U = 1 eV on V)", "starting_structure": "a calculated one from the Alexandria database"}, "ground_state": {"method": "r²SCAN+U", "program": "our DFT code", "energy_above_hull_meV_per_atom": 74, "magnetic_order": "ferromagnetic"}, "notes_on_the_results": {"notes": ["There are imaginary modes at 6 of the 6 wavevectors that were calculated. The lowest calculated mode is 562i cm⁻¹ at the zone-boundary point q = (1, 0, 0). It has 99% of its kinetic energy on O. O moves furthest. So the crystal, as calculated, would distort at 0 K.", "The optical frequencies at Γ are without the shift of the longitudinal modes, which takes none above the highest.", "The sums over the modes don't count as values, since they need every mode to be real. With every imaginary mode, which is 1.9% of all, taken as a real one of the same size, the sums over the zone give a mean frequency of 397 cm⁻¹, a zero-point energy of 73.9 meV per atom, and at 298 K an entropy of 16.4 and a heat capacity of 18.2 J/(K·mol of atoms). The lowest gap in the spectrum runs from 698 to 716 cm⁻¹.", "In a magnet with a gap, an imaginary mode of over half the spectrum's highest frequency may mean that the electrons' calculated state is itself unstable, or nearly so, to another order of charges or orbitals. Its size may then be far off, and it needn't show that the real crystal distorts.", "The forces are those of its calculated ferromagnetic order at 0 K.", "The remaining notes are on the crystal's structure and ground state.", "The crystal lies 74 meV per atom above another structure of this formula, one from our own calculations in space group P2_1/c.", "Another structure of this formula, a measured one (COD 3000344) in space group P2_1/c, lies 66 meV per atom below the crystal."]}, "run_times": {"this_property": ["Our DFT code, r²SCAN+U single point, 139 runs (spin-polarised): from 28 s (18 atoms, 288 k-points) to 12 min (36 atoms, 144 k-points) on 16 vCPUs, summing to 12 h.", "Our DFT code, PBEsol+U single point, 4 runs (18 atoms, spin-polarised): from 8 s (30 k-points, light settings) to 19 s (48 k-points) on 4 vCPUs (Intel Xeon), summing to 54 s.", "Our DFT code, PBEsol+U single point (18 atoms, 256 k-points, spin-polarised): 21 s on 16 vCPUs (Intel Xeon).", "Our DFT code, PBEsol+U search for the lowest filling of the orbitals, 2 runs (18 atoms, 18 k-points, spin-polarised, light settings): 10 to 58 s each on 4 vCPUs (Intel Xeon).", "Our DFT code, PBEsol+U relaxation, 2 runs (18 atoms, spin-polarised): 14 s (180 k-points, 2 steps) and 20 s (96 k-points, 10 steps) on 16 vCPUs (Intel Xeon).", "Our DFT code, PBEsol+U single point with band energies, 3 runs (18 atoms, 180 k-points, spin-polarised): from 15 s (bands at 9 k-points) to 29 s (bands at 204 k-points) on 16 vCPUs (Intel Xeon), summing to 65 s.", "Our DFT code, PBEsol+U DFPT permittivity and Born charges with their ground state (18 atoms, 180 k-points, further k-points of its own for the field's response, spin-polarised): 10 min on 16 vCPUs (Intel Xeon).", "phonopy, phonon spectrum and thermal properties from given force constants (18 atoms): 6 s on 4 vCPUs (AMD EPYC).", "phonopy, phonon density of states from given force constants (18 atoms): 4 s on 4 vCPUs (AMD EPYC).", "phonopy, phonon dispersion from given force constants (18 atoms): 2 s on 4 vCPUs (AMD EPYC).", "Together these used 194 vCPU-hours."]}}